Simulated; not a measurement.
{"series": "Guests making the same hops into vacancies of amorphous NbN, in which only the guest changes", "guest": "Zr", "host": "amorphous NbN", "what": "One Zr atom on a site of Nb, hopping into a vacancy of that site's element beside it. A real glass needn't diffuse by vacancies, which can close up, above all when it's warm.", "method": "Plane-wave PAW DFT in our DFT code, in neutral cells at the host's own lattice, with a Gaussian smearing of 0.1 eV and no vibrational terms. r²SCAN relaxed the atoms to about 0.025 eV/Å, and ran climbing-image elastic bands to 0.06, at the one k-point (¼, ¼, ¼) and without the program's default test that a top has only one unstable direction. Its energies are single points with a search for lower electronic states, on a shifted 2×2×2 mesh, with a smooth cutoff centred on 510 eV, and are extrapolated to no smearing. PBEsol and RPBE have the same structures, scaled to the host's volume in that functional, with no relaxation or search of their own, so a very low barrier can come out negative. They start from r²SCAN's state, or for a foreign guest from V to Ni afresh, with a moment on it.", "search": "The learned potential PET-MAD-S 1.6 tried 24 random vacancies, each with up to three of its nearest like atoms. 23 stayed open at both ends of a hop with a barrier, and each took its easiest such hop. r²SCAN ran 12 of them for the host's own atom, and these are among those that it confirmed. So they aren't a fair sample of all its sites, and probably favour that atom over a guest. A guest starts from that atom's band. The potential also relaxed three bowed paths for it, and r²SCAN ran the lowest that went another way, if that was about as low. Other neighbours' hops, and the vacancy's way back round the guest, weren't tried.", "definitions": "The substitution energy is that of exchanging a host atom for the guest, with both elements as reservoirs. It and the binding count from any lower state to which the host relaxed once its atom was put back (host_settled_by_eV). A vacancy's formation energy is against its own element too. The binding is positive where the guest makes the vacancy cheaper to form. The barrier is the path's top over its start. The activation over the host's own atom is the guest's barrier, less that atom's on the same hop and less the binding. An element's reference is its crystal, relaxed in each functional: hexagonal close-packed Zr; body-centred cubic Nb. A rate is (kT/h) exp(−barrier/kT), with that prefactor assumed, for a guest that is already at the start. It ignores the hop back, and so is no rate of diffusion. Neighbours lie within 0.45 Å of the sum of the two covalent radii. Charges and volumes are Bader's, and are null where the program warned of unstable basins at or beside the guest, and for Be, whose charges proved erratic. Moments are Hirshfeld's, and in a host that is otherwise no magnet a small one on the cell alone may be an artefact. atoms_near lists those within 3.6 Å of the guest, by their x, y and z from it in Å. band is at the one k-point, and gives each image's distance of the guest from its start in Å, and its energy in eV. Of the other bands, an unfinished one was usually stopped as too high, so its top is no saddle, and one to no well ends under 0.05 eV below its top. band's_warnings are the program's own codes. estimated_change_at_a_relaxed_volume_eV comes from the pressures and the bulk modulus, and isn't included in any value.", "lab_check": "This sort of host hasn't been checked. In metallic glasses, changes between guests in the main method's mean activation over the host's own atom missed those in measured activation energies of diffusion by 105% of their size.", "known_errors": "Sites differ, and one guest's barriers in one host scatter by a median 60% of their mean. A missed path leaves a barrier too high. Twice as many bowed paths from another seed moved 48 barriers by a mean of 0.000 eV (0.0% of their mean size). Going from the one k-point to the mesh moved 1309 barriers of voids and vacancies by a mean of 0.05 eV (5% of their mean size), and a 3×3×3 mesh then moved 16 voids' barriers by a mean of 0.02 eV (1% of their mean size). VASP's r²SCAN, on the same structures, differed from 23 barriers by a mean of 0.005 eV (0.5% of their mean size). The test of a top's order left 13 voids' barriers unchanged, 12 of them in metallic glasses. Three more, in trial cells of nitrides, gave no comparison, as the repeat found a lower start. No larger cell was tried.", "the_host": {"cells": "3 periodic cells with no surface, chosen from four or five for a low energy and no strong Bragg peak, though so small a cell can be partly ordered or demixed. Learned potentials quenched them from the melt (NEP89, under 1 GPa, at about 100 K/ps; PET-MAD-S 1.6 at about 200 K/ps), with springs to keep hot anions from pairing. The learned PET-MAD-S 1.6 annealed each briefly and kept whichever of 500 or more local disturbances, swaps of unlike atoms among them, lowered it, and r²SCAN relaxed it to about zero stress. Such a glass can still settle further, and a deposited film can be more porous, less pure or crystalline.", "atoms_in_a_cell": {"N": 56, "Nb": 56}, "in_r²SCAN_without_spin": {"density_g_cm3": 7.47, "one_cell's_rough_bulk_modulus_GPa": 240, "states_at_the_Fermi_level_per_eV_and_atom": 0.36, "mean_Bader_charges_e": {"N": -1.64, "Nb": 1.64}}}, "over_the_hops": {"on_Nb_sites": {"substitution_energy_eV": {"count": 4, "mean": {"r²SCAN": -1.07, "PBEsol": -1.05, "RPBE": -1.0}, "r²SCAN's_range": [-1.61, -0.83], "r²SCAN's_standard_error": 0.18, "methods'_agreement_beyond_0.05_eV": {"on_each_member's_sign": {"agree": 4, "disagree": 0}, "on_each_pair's_order": {"agree": 5, "disagree": 0, "too_close_to_tell": 1}}}, "binding_to_the_vacancy_eV": {"count": 4, "mean": {"r²SCAN": 0.14, "PBEsol": 0.1, "RPBE": 0.08}, "r²SCAN's_range": [0.09, 0.24], "r²SCAN's_standard_error": 0.03, "methods'_agreement_beyond_0.05_eV": {"on_each_member's_sign": {"agree": 3, "disagree": 0, "too_close_to_tell": 1}, "on_each_pair's_order": {"agree": 2, "disagree": 0, "too_close_to_tell": 4}}}, "barrier_eV": {"count": 4, "mean": {"r²SCAN": 1.07, "PBEsol": 1.24, "RPBE": 1.1}, "r²SCAN's_range": [0.37, 2.25], "r²SCAN's_standard_error": 0.44, "methods'_agreement_beyond_0.05_eV": {"on_each_member's_sign": {"agree": 4, "disagree": 0}, "on_each_pair's_order": {"agree": 5, "disagree": 0, "too_close_to_tell": 1}}}, "activation_over_the_host's_own_atom_eV": {"count": 4, "mean": {"r²SCAN": -0.49, "PBEsol": -0.4, "RPBE": -0.42}, "r²SCAN's_range": [-0.87, -0.26], "r²SCAN's_standard_error": 0.14, "methods'_agreement_beyond_0.05_eV": {"on_each_member's_sign": {"agree": 4, "disagree": 0}, "on_each_pair's_order": {"agree": 6, "disagree": 0}}}}}, "hops": [{"hop": 1, "cell": 1, "between_sites_of": "Nb", "barrier_eV": {"r²SCAN": 1.25, "PBEsol": 1.42, "RPBE": 1.38}, "end_over_start_eV": {"r²SCAN": 0.22, "PBEsol": 0.38, "RPBE": 0.4}, "substitution_energy_eV": {"r²SCAN": -0.95, "PBEsol": -0.9, "RPBE": -0.89}, "binding_to_the_vacancy_eV": {"r²SCAN": 0.12, "PBEsol": 0.15, "RPBE": 0.06}, "activation_over_the_host's_own_atom_eV": {"r²SCAN": -0.87, "PBEsol": -0.83, "RPBE": -0.76}, "barrier_of_the_host's_own_atom_eV": {"r²SCAN": 2.01, "PBEsol": 2.09, "RPBE": 2.08}, "vacancy's_formation_energy_with_no_guest_eV": {"r²SCAN": 2.14, "PBEsol": 2.45, "RPBE": 1.7}, "log10_of_the_hop's_rate_per_s": {"100 °C": {"r²SCAN": -4.0, "PBEsol": -6.2, "RPBE": -5.8, "spread": 2.2}, "400 °C": {"r²SCAN": 3.8, "PBEsol": 2.5, "RPBE": 2.8, "spread": 1.3}}, "in_r²SCAN": {"with_no_vacancy": {"distance_from_the_site_Å": 0.0, "neighbours": {"N": {"count": 5, "shortest_Å": 2.21, "mean_Å": 2.25}, "Nb": {"count": 11, "shortest_Å": 2.89, "mean_Å": 3.14}}, "charge_e": 1.77, "volume_Å³": 11.9, "moment_μB": 0.0}, "at_the_start": {"neighbours": {"N": {"count": 5, "shortest_Å": 2.11, "mean_Å": 2.24}, "Nb": {"count": 10, "shortest_Å": 3.0, "mean_Å": 3.2}}, "charge_e": 1.93, "volume_Å³": 12.5, "moment_μB": 0.0, "atoms_near": "N 1.12 0.96 1.50; N 0.77 -1.93 -0.78; N -0.80 -1.02 1.81; N -0.49 2.04 -0.73; N -0.91 -0.30 -2.25; Nb -2.24 1.92 0.55; Nb -0.58 0.91 2.84; Nb -2.76 -0.96 0.85; Nb -0.22 -2.90 0.97; Nb -1.38 -2.27 -1.65; Nb 1.17 -0.92 -2.79; Nb 0.97 2.95 0.66; Nb 0.97 1.98 -2.40; N -3.29 0.48 -0.80; Nb -2.03 1.70 -2.31; N 2.68 0.40 -2.30; Nb 2.62 -2.44 0.04"}, "at_the_top": {"neighbours": {"N": {"count": 5, "shortest_Å": 2.09, "mean_Å": 2.29}, "Nb": {"count": 9, "shortest_Å": 2.78, "mean_Å": 3.38}}, "charge_e": 2.1, "volume_Å³": 12.7, "moment_μB": 0.0, "atoms_near": "N -0.08 0.75 1.95; N -0.36 -2.17 -0.38; N 1.37 0.11 -1.78; N -1.62 1.71 -0.36; N 1.17 2.17 -0.32; Nb -0.29 1.79 -2.11; N -2.06 -0.55 -2.01; Nb -0.06 -1.17 -2.73; Nb -0.29 2.75 1.09; N 2.74 -1.25 0.29; Nb 1.40 -2.81 0.48; N -2.06 -1.25 2.22"}, "moving_most_across_the_top": "the guest", "at_the_end": {"neighbours": {"N": {"count": 6, "shortest_Å": 2.14, "mean_Å": 2.26}, "Nb": {"count": 10, "shortest_Å": 2.99, "mean_Å": 3.24}}, "charge_e": 2.15, "volume_Å³": 11.6, "moment_μB": 0.0}, "jump_Å": 2.44, "neighbours_left_behind": 9, "other_atoms_that_moved_over_1_Å": [], "band": [[0.0, 0.0], [0.1, 0.04], [0.3, 0.42], [0.7, 0.99], [1.0, 1.18], [1.3, 1.3], [1.5, 1.24], [1.8, 0.85], [2.1, 0.48], [2.3, 0.28], [2.4, 0.21]], "moved_with_spin": false, "rise_in_the_cell's_pressure_from_start_to_top_GPa": -0.34, "estimated_change_at_a_relaxed_volume_eV": {"barrier": -0.01}}}, {"hop": 2, "cell": 1, "between_sites_of": "Nb", "barrier_eV": {"r²SCAN": 0.41, "PBEsol": 0.59, "RPBE": 0.46}, "end_over_start_eV": {"r²SCAN": -1.17, "PBEsol": -1.12, "RPBE": -1.11}, "substitution_energy_eV": {"r²SCAN": -0.88, "PBEsol": -0.84, "RPBE": -0.81}, "binding_to_the_vacancy_eV": {"r²SCAN": 0.12, "PBEsol": 0.08, "RPBE": 0.05}, "activation_over_the_host's_own_atom_eV": {"r²SCAN": -0.47, "PBEsol": -0.4, "RPBE": -0.5}, "barrier_of_the_host's_own_atom_eV": {"r²SCAN": 0.76, "PBEsol": 0.9, "RPBE": 0.91}, "vacancy's_formation_energy_with_no_guest_eV": {"r²SCAN": 1.62, "PBEsol": 2.1, "RPBE": 1.29}, "log10_of_the_hop's_rate_per_s": {"100 °C": {"r²SCAN": 7.4, "PBEsol": 5.0, "RPBE": 6.7, "spread": 2.4}, "400 °C": {"r²SCAN": 10.1, "PBEsol": 8.8, "RPBE": 9.7, "spread": 1.3}}, "in_r²SCAN": {"with_no_vacancy": {"distance_from_the_site_Å": 0.1, "neighbours": {"N": {"count": 6, "shortest_Å": 2.14, "mean_Å": 2.3}, "Nb": {"count": 10, "shortest_Å": 2.84, "mean_Å": 3.08}}, "charge_e": 1.79, "volume_Å³": 11.9, "moment_μB": 0.0}, "at_the_start": {"neighbours": {"N": {"count": 6, "shortest_Å": 2.11, "mean_Å": 2.33}, "Nb": {"count": 9, "shortest_Å": 2.94, "mean_Å": 3.1}}, "charge_e": 1.89, "volume_Å³": 12.1, "moment_μB": 0.0, "atoms_near": "N -1.19 -0.09 -1.74; N -1.80 -0.23 1.11; N 0.71 2.02 -0.45; N 2.17 0.16 0.84; N 1.62 -0.34 -1.82; N 0.54 -2.30 1.46; Nb 2.34 -1.77 -0.15; Nb 0.42 1.68 -2.47; Nb 1.35 -0.70 2.61; Nb 0.05 -1.90 -2.40; Nb -2.65 -1.41 -0.63; Nb 1.56 2.16 1.58; Nb -1.19 1.31 2.54; N -1.46 2.71 0.93; Nb 2.87 1.28 -0.89; Nb -1.35 -1.70 2.58"}, "at_the_top": {"neighbours": {"N": {"count": 5, "shortest_Å": 2.1, "mean_Å": 2.27}, "Nb": {"count": 12, "shortest_Å": 2.85, "mean_Å": 3.41}}, "charge_e": 2.06, "volume_Å³": 12.2, "moment_μB": 0.0, "atoms_near": "N -0.79 -1.09 -1.60; N -1.28 -1.08 1.26; N 1.53 1.50 -0.46; N -0.94 1.78 0.87; N 2.55 -0.60 0.91; Nb -0.65 0.57 2.71; N 2.12 -0.97 -1.82; Nb 1.28 0.89 -2.53; Nb 2.14 1.38 1.72; N -0.52 2.04 -2.32; Nb -2.18 -2.30 -0.52; Nb 0.05 3.19 -0.63; Nb 1.82 -1.50 2.61; Nb 3.43 0.42 -0.68; N -3.45 -0.62 -0.38; Nb 0.56 -2.68 -2.24; Nb 2.65 -2.44 -0.16"}, "moving_most_across_the_top": "the guest", "at_the_end": {"neighbours": {"N": {"count": 7, "shortest_Å": 2.16, "mean_Å": 2.3}, "Nb": {"count": 9, "shortest_Å": 2.95, "mean_Å": 3.13}}, "charge_e": 2.18, "volume_Å³": 10.6, "moment_μB": 0.0}, "jump_Å": 2.74, "neighbours_left_behind": 10, "other_atoms_that_moved_over_1_Å": [], "band": [[0.0, 0.0], [0.2, 0.13], [0.5, 0.31], [1.0], [1.4, 0.3], [1.7, 0.08], [2.0, -0.27], [2.5, -0.75], [2.6, -0.89], [2.7, -1.08]], "moved_with_spin": false, "rise_in_the_cell's_pressure_from_start_to_top_GPa": 0.39, "estimated_change_at_a_relaxed_volume_eV": {"barrier": 0.01}}}, {"hop": 3, "cell": 2, "between_sites_of": "Nb", "barrier_eV": {"r²SCAN": 2.25, "PBEsol": 2.47, "RPBE": 2.15}, "end_over_start_eV": {"r²SCAN": 1.12, "PBEsol": 1.34, "RPBE": 1.13}, "substitution_energy_eV": {"r²SCAN": -1.61, "PBEsol": -1.62, "RPBE": -1.57}, "binding_to_the_vacancy_eV": {"r²SCAN": 0.09, "PBEsol": -0.01, "RPBE": 0.0}, "activation_over_the_host's_own_atom_eV": {"r²SCAN": -0.26, "PBEsol": -0.1, "RPBE": -0.12}, "barrier_of_the_host's_own_atom_eV": {"r²SCAN": 2.43, "PBEsol": 2.58, "RPBE": 2.27}, "vacancy's_formation_energy_with_no_guest_eV": {"r²SCAN": 0.37, "PBEsol": 0.47, "RPBE": -0.12}, "log10_of_the_hop's_rate_per_s": {"100 °C": {"r²SCAN": -17.5, "PBEsol": -20.5, "RPBE": -16.1, "spread": 4.4}, "400 °C": {"r²SCAN": -3.7, "PBEsol": -5.4, "RPBE": -2.9, "spread": 2.5}}, "in_r²SCAN": {"with_no_vacancy": {"distance_from_the_site_Å": 0.0, "neighbours": {"N": {"count": 6, "shortest_Å": 2.21, "mean_Å": 2.3}, "Nb": {"count": 13, "shortest_Å": 3.07, "mean_Å": 3.35}}, "charge_e": 2.13, "volume_Å³": 11.6, "moment_μB": 0.0}, "at_the_start": {"neighbours": {"N": {"count": 6, "shortest_Å": 2.17, "mean_Å": 2.33}, "Nb": {"count": 12, "shortest_Å": 3.1, "mean_Å": 3.38}}, "charge_e": 2.13, "volume_Å³": 12.3, "moment_μB": 0.0, "atoms_near": "N 1.49 1.24 -0.98; N 0.76 -2.05 -0.33; N -1.48 1.15 1.19; N -1.82 -0.93 -0.93; N 1.46 0.19 1.81; N -1.04 -1.77 1.87; Nb -0.72 -2.50 -1.67; Nb 0.10 1.67 2.72; Nb 2.50 -1.62 1.16; Nb 2.52 1.83 0.85; Nb -3.18 0.70 -0.22; Nb 0.76 1.11 -3.04; Nb -1.95 0.22 -2.77; Nb 0.51 -1.19 3.21; Nb 3.28 0.02 -1.32; Nb -2.74 -2.23 0.55"}, "at_the_top": {"neighbours": {"N": {"count": 4, "shortest_Å": 2.08, "mean_Å": 2.24}, "Nb": {"count": 9, "shortest_Å": 3.03, "mean_Å": 3.34}}, "charge_e": 2.1, "volume_Å³": 13.5, "moment_μB": 0.0, "atoms_near": "N 1.96 -0.14 -0.69; N -1.63 0.59 -1.18; N -1.24 -0.29 1.67; N -1.45 -2.23 -0.51; Nb 1.14 -0.26 -2.80; Nb -2.96 -0.73 0.15; Nb -1.60 -1.13 -2.40; N 1.50 1.83 2.00; N 1.81 -1.19 2.23; N -1.30 2.67 0.96; N 0.93 1.91 -2.29; Nb 0.41 0.26 3.15; Nb 2.93 0.35 1.24; Nb -2.70 2.13 -0.48"}, "moving_most_across_the_top": "the guest", "at_the_end": {"neighbours": {"N": {"count": 6, "shortest_Å": 2.15, "mean_Å": 2.29}, "Nb": {"count": 11, "shortest_Å": 3.12, "mean_Å": 3.36}}, "charge_e": 2.22, "volume_Å³": 11.9, "moment_μB": 0.0}, "jump_Å": 2.27, "neighbours_left_behind": 11, "other_atoms_that_moved_over_1_Å": [], "band": [[0.0, 0.0], [0.0, 0.18], [0.2, 0.43], [0.6, 1.05], [1.1, 1.78], [1.5, 2.29], [1.9, 1.81], [2.2, 1.17], [2.3, 1.08]], "moved_with_spin": false, "rise_in_the_cell's_pressure_from_start_to_top_GPa": 0.58, "estimated_change_at_a_relaxed_volume_eV": {"barrier": 0.0}}}, {"hop": 4, "cell": 3, "between_sites_of": "Nb", "barrier_eV": {"r²SCAN": 0.37, "PBEsol": 0.48, "RPBE": 0.39}, "end_over_start_eV": {"r²SCAN": -0.23, "PBEsol": -0.02, "RPBE": -0.19}, "substitution_energy_eV": {"r²SCAN": -0.83, "PBEsol": -0.84, "RPBE": -0.75}, "binding_to_the_vacancy_eV": {"r²SCAN": 0.24, "PBEsol": 0.17, "RPBE": 0.2}, "activation_over_the_host's_own_atom_eV": {"r²SCAN": -0.34, "PBEsol": -0.27, "RPBE": -0.32}, "barrier_of_the_host's_own_atom_eV": {"r²SCAN": 0.47, "PBEsol": 0.57, "RPBE": 0.51}, "vacancy's_formation_energy_with_no_guest_eV": {"r²SCAN": 1.53, "PBEsol": 1.88, "RPBE": 1.11}, "log10_of_the_hop's_rate_per_s": {"100 °C": {"r²SCAN": 7.9, "PBEsol": 6.4, "RPBE": 7.6, "spread": 1.5}, "400 °C": {"r²SCAN": 10.4, "PBEsol": 9.6, "RPBE": 10.2, "spread": 0.8}}, "in_r²SCAN": {"with_no_vacancy": {"distance_from_the_site_Å": 0.0, "neighbours": {"N": {"count": 5, "shortest_Å": 2.17, "mean_Å": 2.23}, "Nb": {"count": 10, "shortest_Å": 2.85, "mean_Å": 3.19}}, "charge_e": 1.81, "volume_Å³": 12.2, "moment_μB": 0.0}, "at_the_start": {"neighbours": {"N": {"count": 6, "shortest_Å": 2.12, "mean_Å": 2.33}, "Nb": {"count": 8, "shortest_Å": 2.85, "mean_Å": 3.18}}, "charge_e": 2.01, "volume_Å³": 12.1, "moment_μB": 0.0, "atoms_near": "N 0.83 0.05 -1.95; N -0.23 1.37 1.72; N 1.47 -1.28 1.05; N -1.98 0.95 -0.50; N -1.26 -1.60 1.17; Nb 1.21 0.03 2.58; N 2.05 1.96 0.37; Nb -1.09 1.30 -2.37; Nb -2.89 -0.38 0.87; Nb -0.09 -1.59 -2.67; Nb -1.69 2.68 0.72; Nb 0.36 -2.97 1.43; Nb -2.09 -2.62 -0.65; Nb 1.04 3.31 -0.78"}, "at_the_top": {"neighbours": {"N": {"count": 5, "shortest_Å": 2.06, "mean_Å": 2.3}, "Nb": {"count": 8, "shortest_Å": 2.85, "mean_Å": 3.25}}, "charge_e": 2.01, "volume_Å³": 12.9, "moment_μB": 0.0, "atoms_near": "N -0.04 -0.61 -1.96; N 1.25 1.64 0.61; N 0.49 -1.77 1.16; N -1.18 0.67 1.75; Nb 0.18 -0.61 2.78; N -2.83 0.43 -0.42; Nb 0.16 2.87 -0.71; Nb -1.90 0.74 -2.28; Nb 1.13 1.19 -2.92; Nb 0.13 2.34 2.41; Nb -2.48 2.14 0.80; Nb 3.19 1.40 0.28; N -2.28 -2.31 1.32; Nb -1.07 -2.17 -2.58"}, "moving_most_across_the_top": "the guest", "at_the_end": {"neighbours": {"N": {"count": 4, "shortest_Å": 2.08, "mean_Å": 2.18}, "Nb": {"count": 9, "shortest_Å": 2.92, "mean_Å": 3.29}}, "charge_e": 1.93, "volume_Å³": 13.2, "moment_μB": 0.0}, "jump_Å": 2.24, "neighbours_left_behind": 8, "other_atoms_that_moved_over_1_Å": [], "band": [[0.0, 0.0], [0.2, 0.09], [0.6, 0.19], [0.9, 0.26], [1.1, 0.37], [1.4, 0.25], [1.7, 0.25], [2.1, -0.08], [2.2, -0.19]], "moved_with_spin": false, "rise_in_the_cell's_pressure_from_start_to_top_GPa": 0.38, "estimated_change_at_a_relaxed_volume_eV": {"barrier": -0.01}}}], "run_times": ["r²SCAN relaxations and elastic bands in our DFT code, for a hop into a vacancy, 3 runs (111 atoms): 34 to 56 s each on one H200.", "searches for lower electronic states, and single points in r²SCAN, PBEsol and RPBE, in our DFT code, 7 runs (111 to 112 atoms): 28 to 86 s each on one H200.", "a search for paths on the learned potential PET-MAD-S 1.6, 4 runs (111 atoms): 432 to 651 s each on 4 vCPUs (AMD EPYC, Intel Xeon).", "r²SCAN relaxations and elastic bands in our DFT code, for a hop into a vacancy, 5 runs (111 atoms): 26 to 35 s each on one H100.", "searches for lower electronic states, and single points in r²SCAN, PBEsol and RPBE, in our DFT code, 8 runs (111 to 112 atoms): 29 to 82 s each on one H100.", "r²SCAN relaxations in our DFT code, of a guest on the host's site, 4 runs (112 atoms): 112 to 221 s each on 8 vCPUs (AMD EPYC 9755).", "r²SCAN relaxation of an element's crystal in our DFT code, 2 runs (1 to 2 atoms): 9 to 12 s each on 8 vCPUs (AMD EPYC).", "PBEsol relaxation of an element's crystal in our DFT code, 2 runs (1 to 2 atoms): 7 to 8 s each on 8 vCPUs (AMD EPYC).", "RPBE relaxation of an element's crystal in our DFT code, 2 runs (1 to 2 atoms): 6 to 9 s each on 8 vCPUs (AMD EPYC)."]}